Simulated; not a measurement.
{"title": "First ligand exchange, on hydroxylated α-Al₂O₃(0001), with 15.3 bridging OH per nm²: AlH₃(NEtMe₂) binds at O–H and loses H as H₂", "sort": "first ligand exchange", "process": "Steps of this sort occur in a precursor's half-cycle of atomic layer deposition. These molecules and this surface are one of many combinations that were calculated for comparison, and need not be a working process.", "equation": "O–H* + AlH₃(NEtMe₂) → O–AlH₂(NEtMe₂)* + H₂", "notation": "A star marks what is bound to the surface. NEtMe₂ is ethyldimethylamine.", "surface": "hydroxylated α-Al₂O₃(0001), with 15.3 bridging OH per nm²", "molecules": ["AlH₃(NEtMe₂), (ethyldimethylamine)trihydridoaluminium (DMEAA)", "H₂, hydrogen"], "series": [{"series": "on several surfaces: AlH₃(NEtMe₂) binds at X–H and loses H as H₂", "what_changes": "the surface", "here": "hydroxylated α-Al₂O₃(0001), with 15.3 bridging OH per nm²"}, {"series": "on hydroxylated α-Al₂O₃(0001), with 15.3 bridging OH per nm²: a precursor of Al binds at O–H and loses H as H₂", "what_changes": "the rest of the precursor", "here": "AlH₃(NEtMe₂)"}, {"series": "on hydroxylated α-Al₂O₃(0001), with 15.3 bridging OH per nm²: AlH₃(NEtMe₂) loses one H after another, the first as it arrives from the gas", "what_changes": "the number of ligands already lost", "here": 0}], "method": {"slab": "The slab was cut from the bulk crystal, with 4 Al–O₃–Al layers, of which the lowest is held. Each outer Al was replaced by three H. Its back is bare and relaxed. The cell has r²SCAN+rVV10's own lattice constants. For this record DFT relaxed all but the 35 held atoms of the slab's 154 (Al₄₉H₂₁O₈₄), in a periodic cell of 12.58 by 12.58 Å at 120° (1.37 nm²) that is 25 Å high.", "dft": "Plane-wave PAW DFT in our DFT code, with a cutoff of 540 eV (around which the plane waves fade out), the Γ point alone, Gaussian smearing of 0.01 eV and a dipole correction. Each gas is one molecule in a box, at the same cutoff. Structures were converged on r²SCAN+rVV10's own forces, to 0.03 eV/Å unless a doubt says otherwise, by our optimiser, in which a learned potential only chooses the next point. Each energy is then a single point with a search for lower electronic states, magnetic ones included. The values in HSE06-D3(BJ), rev-vdW-DF2, RPBE and ωB97M-V are such single points on r²SCAN+rVV10's structures, and not those methods' own minima or saddles. RPBE has no dispersion term, so can put a state that dispersion binds, as it does a large adsorbed molecule, far too high.", "search": "Paths were searched with the potential PET-MAD (PET-MAD-S 1.6, learned from r²SCAN without spin), with D3(BJ) added. From 28 choices of reacting atoms it relaxed 206 poses with the bonds half made, tried to climb from 32 of them to saddles, and drove the bonds from 20 other starts, and found 27 paths, repeats included. The choices were of these sorts: at an OH bonded to two Al, with that group's own hydrogen; at an OH bonded to two Al, with the proton of a neighbour, an OH bonded to two Al; at an OH bonded to two Al, with that group's own hydrogen, from a start that also touches an OH bonded to two Al. A second learned potential made 185 further searches for saddles and relaxed 200 poses of the adsorbed gas. The path that is given began as the second potential's proposal. 6 of the lowest paths were then tried in DFT. The record gives one that runs downhill from the gas if there is one, and otherwise the lowest, preferring those without side reactions. Each saddle has a negative curvature in DFT, and was followed down on both sides. A lower path, or another reaction altogether, may exist. Any barrier between the gas and the path's start wasn't searched for in DFT.", "zero_point_terms": "They are harmonic, from the vibrations of 13 atoms at and around the reacting bonds, with all the others held. Each is for r²SCAN+rVV10's own states, and needn't suit a method whose value is between others. None is given for a value whose free molecule isn't wholly among those atoms.", "warnings": "The optimiser's points go through the program's interface for dynamics, which can warn of a trajectory's energy whenever the search jumps to an unrelated structure. A real change of electronic state at a given structure shows against its single point, and is then listed as a doubt."}, "known_errors": ["This sort of step missed our check against measurements. Against 4 measured apparent activation energies, of silanes with silica's OH and of water with Al–CH₃, with zero-point terms added, r²SCAN+rVV10 was off by 0.27 eV on average (31% of their mean size), and too low in 2. On the same structures the error was 0.26 eV (30%) in HSE06-D3(BJ), 0.28 eV (33%) in rev-vdW-DF2, 0.48 eV (56%) in RPBE. Of 5 differences over 0.3 eV between those cases, r²SCAN+rVV10 had the right sign in 3, and was off by 0.45 eV (55%) on average. One reference was measured in supercritical CO₂, and one is our slope through two measured rates. No barrier of a metal precursor, or on a nitride, was checked. As a rough test of energies, one molecule's ligand exchanges in r²SCAN+rVV10 released this share of a whole cycle's measured heat, which includes the film's condensation: 72% for Al₂O₃.", "In 97 random steps of this kind, searched with one potential, a second search with twice the tries found a path more than 0.1 eV lower, or one with no barrier, in 16, where barriers averaged 0.9 eV. Three slower ones hadn't ended, and neither search can find a mechanism that wasn't among its routes.", "On our structures, mostly of non-metals, VASP's single points repeated 133 of r²SCAN+rVV10's barriers to 0.008 eV on average (1% of their mean size), and 159 reaction energies to 0.012 eV (1%). A finer k-mesh moved such values by under 0.01 eV on average (under 1%), and by 0.17 eV at most.", "Energies are electronic ones, extrapolated to no smearing, with no zero-point, thermal or entropy terms and no spin–orbit coupling. They hold for this slab and coverage, and the slab's size wasn't varied for this case."], "reacting_bonds": {"site_and_mechanism": "at an OH bonded to two Al, with the proton of a neighbour, an OH bonded to two Al", "bonds_to_form": ["H144–H156", "Al155–O128"], "bonds_to_break": ["O124–H144", "Al155–H156"], "pairs_that_the_search_drew_together": ["H151–O124"], "bonds_free_to_break_or_stay": ["O128–H151"]}, "outcome": "Two saddles were found on the path.", "values": [{"quantity": "barrier", "definition": "The energy of saddle 2 less that of the path's start. It's the path's largest rise from a minimum to a later saddle.", "eV": {"r²SCAN+rVV10": 0.66, "HSE06-D3(BJ)": 0.72, "rev-vdW-DF2": 0.64, "RPBE": 0.76, "ωB97M-V": 0.83}, "agreement": "The slab's 4 methods with dispersion span 0.19 eV, or 29% of r²SCAN+rVV10's value.", "zero_point_term_to_add_eV": {"r²SCAN+rVV10": -0.09}}, {"quantity": "saddle's energy from the gas", "definition": "The energy of saddle 2 less that of the reactants apart. It's negative where the saddle lies below the gas's level.", "eV": {"r²SCAN+rVV10": -0.47, "HSE06-D3(BJ)": -0.53, "rev-vdW-DF2": -0.4, "RPBE": 0.56, "ωB97M-V": -0.33}, "agreement": "The slab's 4 methods with dispersion agree on the sign, and span 0.20 eV, or 43% of r²SCAN+rVV10's value. RPBE, without dispersion, has the opposite sign to r²SCAN+rVV10."}, {"quantity": "reverse barrier", "definition": "The energy of saddle 2 less that of the path's end. It's the largest such rise on the way back from the path's end.", "eV": {"r²SCAN+rVV10": 0.93, "HSE06-D3(BJ)": 0.94, "rev-vdW-DF2": 0.91, "RPBE": 0.71, "ωB97M-V": 1.11}, "agreement": "The slab's 4 methods with dispersion span 0.20 eV, or 22% of r²SCAN+rVV10's value.", "zero_point_term_to_add_eV": {"r²SCAN+rVV10": 0.03}}, {"quantity": "adsorption energy", "definition": "The energy of the path's start less that of the reactants apart. It's negative where the gas binds, before it reacts. Only places near the reacting sites were searched.", "eV": {"r²SCAN+rVV10": -1.14, "HSE06-D3(BJ)": -1.25, "rev-vdW-DF2": -1.04, "RPBE": -0.2, "ωB97M-V": -1.16}, "agreement": "The slab's 4 methods with dispersion agree on the sign, and span 0.21 eV, or 18% of r²SCAN+rVV10's value. RPBE, without dispersion, has the same sign as r²SCAN+rVV10."}, {"quantity": "reaction energy", "definition": "The energy of the products apart less that of the reactants apart. It's negative where the step releases energy. The surface after was relaxed from this path's end, and may not be in its lowest form.", "eV": {"r²SCAN+rVV10": -1.31, "HSE06-D3(BJ)": -1.34, "rev-vdW-DF2": -1.23, "RPBE": -0.19, "ωB97M-V": -1.32}, "agreement": "The slab's 4 methods with dispersion agree on the sign, and span 0.11 eV, or 8% of r²SCAN+rVV10's value. RPBE, without dispersion, has the same sign as r²SCAN+rVV10."}, {"quantity": "reaction energy to the lowest product found", "definition": "The same equation's energy, to the lowest product of a separate search over sites and conformers, which a learned potential proposed and DFT relaxed. No path to that product was calculated. This case's series take this value. Its route or site, before it relaxed: at an OH bonded to two Al, with that group's own hydrogen, from a start that also touches an OH bonded to two Al. In it O114 is bonded to Al155, Al110 and Al100; O128 is bonded to H151, Al109, Al155 and Al100; Al155 is bonded to H158, H157, O114, O128 and N161.", "eV": {"r²SCAN+rVV10": -1.85, "HSE06-D3(BJ)": -1.91, "rev-vdW-DF2": -1.72, "RPBE": -0.57, "ωB97M-V": -1.85}, "agreement": "The slab's 4 methods with dispersion agree on the sign, and span 0.19 eV, or 10% of r²SCAN+rVV10's value. RPBE, without dispersion, has the same sign as r²SCAN+rVV10."}, {"quantity": "reaction energy before anything leaves", "definition": "The energy of the path's end less that of the reactants apart.", "eV": {"r²SCAN+rVV10": -1.41, "HSE06-D3(BJ)": -1.46, "rev-vdW-DF2": -1.32, "RPBE": -0.15, "ωB97M-V": -1.43}, "agreement": "The slab's 4 methods with dispersion agree on the sign, and span 0.14 eV, or 10% of r²SCAN+rVV10's value. RPBE, without dispersion, has the same sign as r²SCAN+rVV10."}, {"quantity": "desorption energy of what leaves", "definition": "The energy of the products apart less that of the path's end. It includes the surface's relaxation afterwards, and no barrier to it was searched for.", "eV": {"r²SCAN+rVV10": 0.09, "HSE06-D3(BJ)": 0.12, "rev-vdW-DF2": 0.09, "RPBE": -0.04, "ωB97M-V": 0.11}, "agreement": "The slab's 4 methods with dispersion agree on the sign, and span 0.03 eV. RPBE, without dispersion, has the opposite sign to r²SCAN+rVV10.", "zero_point_term_to_add_eV": {"r²SCAN+rVV10": -0.09}}], "rate_constants": {"about": "log₁₀ of rates in s⁻¹ over one saddle at one site, by harmonic transition-state theory. Each takes its method's energies, and r²SCAN+rVV10's quantum vibrations of the atoms that the zero-point terms cover, with those under 50 cm⁻¹ raised to that. The spread is that of the methods with dispersion. It isn't the whole error, since tunnelling, other paths, anharmonic motion and the other atoms' entropy are left out. None is given where a barrier is too low for the theory, or from a molecule that the method binds by under 3kT. They haven't been checked against measurements, and aren't rates of growth or etching.", "tables": [{"of": "From the path's start over saddle 2. The molecule can desorb instead, so this doesn't rank gases by how readily they react.", "rates": [{"celsius": 100, "log10_per_second": {"r²SCAN+rVV10": 5.0, "HSE06-D3(BJ)": 4.1, "rev-vdW-DF2": 5.3, "RPBE": 3.6, "ωB97M-V": 2.6}, "spread_in_decades": 2.7}, {"celsius": 200, "log10_per_second": {"r²SCAN+rVV10": 6.6, "HSE06-D3(BJ)": 5.9, "rev-vdW-DF2": 6.9, "RPBE": 5.5, "ωB97M-V": 4.7}, "spread_in_decades": 2.2}, {"celsius": 300, "log10_per_second": {"r²SCAN+rVV10": 7.7, "HSE06-D3(BJ)": 7.1, "rev-vdW-DF2": 7.9, "RPBE": 6.8, "ωB97M-V": 6.1}, "spread_in_decades": 1.8}, {"celsius": 400, "log10_per_second": {"r²SCAN+rVV10": 8.4, "HSE06-D3(BJ)": 7.9, "rev-vdW-DF2": 8.6, "RPBE": null, "ωB97M-V": 7.1}, "spread_in_decades": 1.5}]}]}, "states": {"about": "All of these are r²SCAN+rVV10's, unless a key names another method. An atom's number is its place in the cell, and a bonded neighbour is any atom within about 1.3 times the sum of the covalent radii, which at a saddle can be a mere contact. Energies count from the surface before the step, with any arriving gas far away. An imaginary wavenumber is from DFT's curvature along a direction that the optimiser's model gave, so its size is a lower limit. Stiff vibrations are the harmonic ones above 1300 cm⁻¹, of the atoms around the reacting bonds alone. A slab's gap and edges are those of the whole thin slab at its k-points, surface states and underside included, so they aren't the material's own. Where a molecule has no bound empty level, its LUMO is a state of its box. The dipole is the whole cell's, and is positive where its positive end is on top.", "in_order": [{"state": "the surface before the step", "is": "a minimum", "lengths_Å": {"O124–H144": 0.96, "H151–O124": 2.08, "O128–H151": 0.97}, "stiff_vibrations_per_cm": [3614, 3893], "bonded_neighbours_Å": {"O124": "H144 0.96, Al110 1.82, Al103 1.93", "O128": "H151 0.97, Al109 1.82, Al100 1.93", "H144": "O124 0.96", "H151": "O128 0.97"}, "bader_charges_e": {"O124": -1.44, "O128": -1.5, "H144": 0.57, "H151": 0.62}, "gap_eV": {"r²SCAN+rVV10": 5.0, "HSE06-D3(BJ)": 5.69}, "band_edges_from_the_vacuum_eV": {"r²SCAN+rVV10": {"highest_filled": -5.57, "lowest_empty": -0.57}, "HSE06-D3(BJ)": {"highest_filled": -6.32, "lowest_empty": -0.63}}, "dipole_e_Å": 0.84}, {"state": "the arriving gas", "is": "a molecule of AlC₄H₁₄N", "lengths_Å": {"Al155–H156": 1.6}, "stiff_vibrations_per_cm": [1835, 1839, 1867], "bonded_neighbours_Å": {"Al155": "H158 1.60, H156 1.60, H157 1.60, N161 2.05", "H156": "Al155 1.60"}, "bader_charges_e": {"Al155": 2.32, "H156": -0.77}, "homo_lumo_gap_eV": {"r²SCAN+rVV10": 6.0, "HSE06-D3(BJ)": 6.21}}, {"state": "the path's start", "is": "a minimum", "energy_eV": -1.14, "lengths_Å": {"H144–H156": 1.87, "Al155–O128": 2.0, "O124–H144": 0.96, "Al155–H156": 1.62, "H151–O124": 2.07, "O128–H151": 0.98}, "stiff_vibrations_per_cm": [1710, 1735, 1780, 3434, 3790], "bonded_neighbours_Å": {"O124": "H144 0.96, Al110 1.80, Al103 1.89", "O128": "H151 0.98, Al109 1.89, Al155 2.00, Al100 2.09", "H144": "O124 0.96", "H151": "O128 0.98", "Al155": "H156 1.62, H158 1.62, H157 1.63, O128 2.00, N161 2.24", "H156": "Al155 1.62"}, "bader_charges_e": {"O124": -1.48, "O128": -1.55, "H144": 0.6, "H151": 0.64, "Al155": 2.39, "H156": -0.76, "sum over the atoms from the gas": 0.11}, "gap_eV": {"r²SCAN+rVV10": 4.93, "HSE06-D3(BJ)": 5.51}, "dipole_e_Å": 1.07}, {"state": "saddle 1", "is": "a saddle", "energy_eV": -0.52, "lengths_Å": {"H144–H156": 1.66, "Al155–O128": 1.88, "O124–H144": 0.98, "Al155–H156": 1.64, "H151–O124": 1.11, "O128–H151": 1.45}, "angles_deg": {"O124–H144–H156": 135, "Al155–H156–H144": 118, "H156–Al155–O128": 100, "H151–O128–Al155": 97}, "imaginary_wavenumber_per_cm": 305, "stiff_vibrations_per_cm": [1559, 1627, 1672, 1717, 1786, 3480], "bonded_neighbours_Å": {"O124": "H144 0.98, H151 1.11, Al110 1.91, Al103 2.14", "O128": "Al109 1.85, Al155 1.88, Al100 1.96", "H144": "O124 0.98", "H151": "O124 1.11", "Al155": "H158 1.63, H156 1.64, H157 1.65, O128 1.88, N161 2.36", "H156": "Al155 1.64"}, "bader_charges_e": {"O124": -1.39, "O128": -1.66, "H144": 0.61, "H151": 0.65, "Al155": 2.4, "H156": -0.75}, "gap_eV": {"r²SCAN+rVV10": 5.03, "HSE06-D3(BJ)": 5.53}, "dipole_e_Å": 0.82}, {"state": "intermediate 1", "is": "a minimum", "energy_eV": -0.53, "lengths_Å": {"H144–H156": 1.49, "Al155–O128": 1.84, "O124–H144": 1.0, "Al155–H156": 1.66, "H151–O124": 1.02, "O128–H151": 1.75}}, {"state": "saddle 2", "is": "a saddle", "energy_eV": -0.47, "lengths_Å": {"H144–H156": 0.97, "Al155–O128": 1.78, "O124–H144": 1.24, "Al155–H156": 1.74, "H151–O124": 0.98, "O128–H151": 2.09}, "angles_deg": {"O124–H144–H156": 169, "Al155–H156–H144": 115, "H156–Al155–O128": 100, "H151–O128–Al155": 93}, "imaginary_wavenumber_per_cm": 315, "stiff_vibrations_per_cm": [1347, 1700, 1704, 1739, 1969, 3458], "bonded_neighbours_Å": {"O124": "H151 0.98, H144 1.24, Al110 1.88, Al103 2.02", "O128": "Al155 1.78, Al109 1.81, Al100 1.91", "H144": "H156 0.97, O124 1.24", "H151": "O124 0.98", "Al155": "H158 1.62, H157 1.63, H156 1.74, O128 1.78, N161 2.40", "H156": "H144 0.97, Al155 1.74"}, "bader_charges_e": {"O124": -1.39, "O128": -1.71, "H144": 0.46, "H151": 0.64, "Al155": 2.41, "H156": -0.58}, "gap_eV": {"r²SCAN+rVV10": 4.97, "HSE06-D3(BJ)": 5.56}, "dipole_e_Å": 0.97}, {"state": "the path's end", "is": "a minimum", "energy_eV": -1.41, "lengths_Å": {"H144–H156": 0.75, "Al155–O128": 1.73, "O124–H144": 4.16, "Al155–H156": 5.76, "H151–O124": 0.97, "O128–H151": 2.15}, "stiff_vibrations_per_cm": [1743, 1808, 3636, 4299], "bonded_neighbours_Å": {"O124": "H151 0.97, Al110 1.82, Al103 1.93", "O128": "Al155 1.73, Al109 1.83, Al100 1.96", "H144": "H156 0.75", "H151": "O124 0.97", "Al155": "H158 1.61, H157 1.62, O128 1.73, N161 2.09", "H156": "H144 0.75"}, "bader_charges_e": {"O124": -1.49, "O128": -1.71, "H144": 0.04, "H151": 0.61, "Al155": 2.42, "H156": -0.04}, "gap_eV": {"r²SCAN+rVV10": 4.87, "HSE06-D3(BJ)": 5.39}, "dipole_e_Å": 1.21}, {"state": "the surface after the step", "is": "a minimum", "lengths_Å": {"Al155–O128": 1.73, "H151–O124": 0.97, "O128–H151": 2.14}, "stiff_vibrations_per_cm": [1749, 1813, 3637], "bonded_neighbours_Å": {"O124": "H151 0.97, Al110 1.82, Al103 1.92", "O128": "Al155 1.73, Al109 1.83, Al100 1.96", "H151": "O124 0.97", "Al155": "H158 1.61, H157 1.62, O128 1.73, N161 2.09"}, "bader_charges_e": {"O124": -1.49, "O128": -1.71, "H151": 0.61, "Al155": 2.42}, "gap_eV": {"r²SCAN+rVV10": 4.76, "HSE06-D3(BJ)": 5.33}, "band_edges_from_the_vacuum_eV": {"r²SCAN+rVV10": {"highest_filled": -5.04, "lowest_empty": -0.29}, "HSE06-D3(BJ)": {"highest_filled": -5.79, "lowest_empty": -0.46}}, "dipole_e_Å": 1.24}, {"state": "the leaving gas", "is": "a molecule of H₂", "lengths_Å": {"H144–H156": 0.74}, "stiff_vibrations_per_cm": [4429], "bonded_neighbours_Å": {"H144": "H156 0.74", "H156": "H144 0.74"}, "bader_charges_e": {"H144": 0.0, "H156": 0.0}, "homo_lumo_gap_eV": {"r²SCAN+rVV10": 10.91, "HSE06-D3(BJ)": 11.49}}]}, "structures": {"about": "Positions in Å of the reacting groups and the atoms that hold them, with the vacuum along +z. The slab is periodic in its plane, so two bonded atoms may be printed a cell apart. The minima and saddles are r²SCAN+rVV10's.", "the path's start": "Al100 1.76 5.19 11.36; Al103 5.39 8.30 11.40; Al109 3.59 3.10 11.70; Al110 2.68 7.79 11.74; O124 4.23 7.33 12.53; O128 3.26 4.66 12.72; H144 4.40 7.20 13.47; H151 4.01 5.27 12.55; Al155 3.22 4.64 14.71; H156 4.10 5.99 14.85; H157 1.61 4.90 14.81; H158 3.90 3.17 14.85; C159 5.56 4.98 17.34; C160 4.37 4.07 17.56; N161 3.10 4.52 16.95; C162 2.69 5.83 17.48; C163 2.08 3.52 17.26; H164 6.45 4.51 17.76; H165 5.44 5.95 17.83; H166 5.73 5.16 16.28; H167 4.58 3.09 17.13; H168 4.21 3.92 18.64; H169 3.41 6.59 17.19; H170 1.73 6.09 17.04; H171 2.59 5.80 18.57; H172 1.13 3.84 16.83; H173 1.97 3.39 18.34; H174 2.36 2.57 16.81", "saddle 1": "Al100 1.77 5.18 11.41; Al103 5.43 8.29 11.33; Al109 3.58 3.20 11.74; Al110 2.62 7.80 11.69; O124 4.16 7.09 12.56; O128 3.23 4.76 12.66; H144 4.29 7.16 13.53; H151 3.95 6.01 12.50; Al155 3.23 4.74 14.54; H156 4.03 6.14 14.82; H157 1.62 4.98 14.78; H158 3.97 3.31 14.78; C159 5.61 5.10 17.21; C160 4.44 4.16 17.46; N161 3.16 4.59 16.89; C162 2.71 5.87 17.44; C163 2.16 3.56 17.17; H164 6.52 4.65 17.61; H165 5.47 6.07 17.70; H166 5.74 5.28 16.15; H167 4.66 3.19 17.02; H168 4.31 4.01 18.55; H169 3.41 6.66 17.17; H170 1.74 6.12 17.00; H171 2.61 5.82 18.53; H172 1.20 3.86 16.77; H173 2.07 3.39 18.26; H174 2.46 2.63 16.69", "saddle 2": "Al100 1.79 5.16 11.44; Al103 5.42 8.32 11.36; Al109 3.57 3.16 11.74; Al110 2.65 7.79 11.69; O124 4.22 7.24 12.57; O128 3.16 4.66 12.67; H144 4.01 6.90 13.74; H151 4.39 6.31 12.32; Al155 3.28 4.81 14.44; H156 3.79 6.47 14.58; H157 1.73 4.92 14.94; H158 4.28 3.60 14.85; C159 6.04 6.18 16.37; C160 5.15 5.17 17.07; N161 3.72 5.26 16.75; C162 3.14 6.54 17.17; C163 3.02 4.18 17.45; H164 7.08 5.99 16.64; H165 5.81 7.21 16.66; H166 5.95 6.12 15.28; H167 5.46 4.16 16.79; H168 5.28 5.26 18.16; H169 3.62 7.36 16.64; H170 2.08 6.55 16.92; H171 3.26 6.70 18.25; H172 1.96 4.23 17.23; H173 3.18 4.23 18.53; H174 3.40 3.22 17.08", "the path's end": "Al100 1.79 5.17 11.43; Al103 5.39 8.30 11.40; Al109 3.58 3.15 11.73; Al110 2.70 7.78 11.73; O124 4.23 7.35 12.61; O128 3.17 4.63 12.71; H144 1.57 9.54 14.93; H151 4.40 6.39 12.60; Al155 3.00 4.41 14.42; H156 1.19 9.76 15.54; H157 1.49 4.75 14.90; H158 3.73 3.10 15.02; C159 6.04 6.70 15.41; C160 5.25 5.62 16.10; N161 3.76 5.68 15.89; C162 3.26 7.07 15.74; C163 3.14 5.10 17.11; H164 7.10 6.46 15.50; H165 5.89 7.67 15.89; H166 5.81 6.80 14.35; H167 5.56 4.62 15.77; H168 5.43 5.66 17.18; H169 3.63 7.50 14.81; H170 2.17 7.03 15.71; H171 3.56 7.68 16.60; H172 2.05 5.07 16.99; H173 3.40 5.71 17.98; H174 3.51 4.08 17.25"}, "run_times": ["search for the step's paths with the learned potential PET-MAD and D3(BJ) (174 atoms): 8,455 s on 16 vCPUs (AMD EPYC).", "first guesses at the step's saddles with the learned potential PET-MAD and D3(BJ) (174 atoms): 546 s on 16 vCPUs (AMD EPYC).", "searches for saddles and their ends with a learned potential, and not DFT, 3 runs (174 atoms): 35 to 317 s each on one shared H100.", "turning groups about their bonds, with no energies: 5 s on 4 vCPUs (AMD EPYC).", "relaxations with a learned potential, and not DFT, 2 runs (172 to 174 atoms): 42 to 48 s each on one shared H100.", "checks of the proposed structures with the learned potential PET-MAD and D3(BJ), 2 runs (174 atoms): 37 to 408 s each on 8 vCPUs (Intel Xeon).", "r²SCAN+rVV10 relaxation in our DFT code, with the learned potential PET-MAD choosing the steps, 10 runs (154 to 174 atoms): 34 to 327 s each on 16 vCPUs (AMD EPYC, Intel Xeon).", "r²SCAN+rVV10 single point in our DFT code, with a search for lower electronic states, 15 runs (154 to 174 atoms): 48 to 132 s each on 16 vCPUs (AMD EPYC, Intel Xeon, Intel Xeon 6975P-C).", "r²SCAN+rVV10 relaxation of a molecule in our DFT code, with the learned potential PET-MAD choosing the steps, 2 runs (2 to 20 atoms): 57 to 66 s each on 8 vCPUs (Intel Xeon).", "r²SCAN+rVV10 single point of a molecule in our DFT code, with a search for lower electronic states, 2 runs (2 to 20 atoms): 25 to 47 s each on 8 vCPUs (AMD EPYC).", "r²SCAN+rVV10 search for saddles and their ends in our DFT code, with the learned potential PET-MAD choosing the steps, 3 runs (174 atoms): 1,185 to 1,742 s each on 16 vCPUs (AMD EPYC, Intel Xeon).", "search for the lowest product with the learned potential PET-MAD and D3(BJ) (174 atoms): 677 s on 16 vCPUs (AMD EPYC).", "rev-vdW-DF2 single point in our DFT code, with a search for lower electronic states, 2 runs (154 to 172 atoms): 30 to 46 s each on 16 vCPUs (AMD EPYC).", "RPBE single point in our DFT code, with a search for lower electronic states, 2 runs (154 to 172 atoms): 27 to 67 s each on 16 vCPUs (AMD EPYC, Intel Xeon).", "HSE06-D3(BJ) single point in our DFT code, with a search for lower electronic states, 2 runs (154 to 172 atoms): 18 to 23 s each on one H100.", "ωB97M-V single point in our DFT code, with a search for lower electronic states (172 atoms): 33 s on one H100.", "rev-vdW-DF2 single point of a molecule in our DFT code, with a search for lower electronic states, 2 runs (2 to 20 atoms): 19 to 61 s each on 8 vCPUs (AMD EPYC, Intel Xeon).", "RPBE single point of a molecule in our DFT code, with a search for lower electronic states, 2 runs (2 to 20 atoms): 7 to 24 s each on 8 vCPUs (AMD EPYC).", "HSE06-D3(BJ) single point of a molecule in our DFT code, with a search for lower electronic states, 2 runs (2 to 20 atoms): 37 to 53 s each on 8 vCPUs (AMD EPYC, Intel Xeon).", "ωB97M-V single point of a molecule in our DFT code, with a search for lower electronic states, 2 runs (2 to 20 atoms): 47 to 59 s each on 8 vCPUs (AMD EPYC).", "ωB97M-V single point in our DFT code, with a search for lower electronic states (154 atoms): 21 s on one H200.", "rev-vdW-DF2 single points on 5 structures in our DFT code, with a search for lower electronic states (174 atoms): 251 s on 16 vCPUs (AMD EPYC).", "RPBE single points on 5 structures in our DFT code, with a search for lower electronic states (174 atoms): 336 s on 16 vCPUs (Intel Xeon).", "HSE06-D3(BJ) single points on 5 structures in our DFT code, with a search for lower electronic states (174 atoms): 104 s on one H100.", "ωB97M-V single points on 5 structures in our DFT code, with a search for lower electronic states (174 atoms): 192 s on one H100.", "r²SCAN+rVV10 force constants by finite differences in our DFT code, 6 runs (154 to 174 atoms): 337 to 1,993 s each on 16 vCPUs (AMD EPYC, Intel Xeon).", "r²SCAN+rVV10 force constants by finite differences in our DFT code, 2 runs (2 to 20 atoms): 85 to 216 s each on 8 vCPUs (AMD EPYC, Intel Xeon)."]}